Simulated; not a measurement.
{"formula": "Li4CaBi2", "space_group": "R-3m", "property": "refractive index and optical absorption", "method": {"name": "r²SCAN with spin–orbit coupling, by independent particles, with the shift that would give HSE06's gap without the coupling, and without excitons, local fields or phonons", "program": "dft", "known_error": "In our tests it missed 15 measured gaps of compounds of Tl, Pb or Bi by 0.4 eV on average, mostly too low, and eight refractive indices were 4% too high."}, "notes": ["Each transition is smeared by 0.1 eV, which limits how well an onset is placed.", "The remaining notes are on the crystal's structure and ground state.", "Without spin–orbit coupling, the gap in r²SCAN of a compound of Pb, Bi or Po can be far wider than the real one, as it is in PbTe and Bi₂Te₃.", "With spin–orbit coupling a gap in r²SCAN is usually too narrow, so it needn't be nearer the real one than the gap without."], "structure": {"cell": {"a": 4.763, "c": 24.786}, "sites": [["Li", "6c", 0, 0, 0.1358], ["Li", "6c", 0, 0, 0.4213], ["Ca", "3a", 0, 0, 0], ["Bi", "6c", 0, 0, 0.2528]], "relaxed_in": "r²SCAN", "starting_structure": "a calculated one from the Alexandria database"}, "values": {"refractive_index_at_long_wavelengths": 3.25, "electronic_permittivity": 10.6, "refractive_index_at_589_nm": 4.46, "refractive_index_at_589_nm_by_polarisation": {"across c": 4.31, "along c": 4.76}, "birefringence_at_long_wavelengths": 0.088, "birefringence_at_589_nm": 0.45, "abbe_number": null, "onset_of_direct_absorption_at_1_per_μm_eV": 1.08, "onset_above_band_gap_eV": 0.67, "onset_of_direct_absorption_at_10_per_μm_eV": 1.82, "direct_absorption_at_589_nm_per_μm": 24, "efficiency_of_an_ideal_solar_cell_0.5_μm_thick_by_direct_absorption_percent": 6.8}, "ground_state": {"method": "r²SCAN", "program": "dft", "energy_above_hull_meV_per_atom": 9, "magnetic_order": "none"}, "notes_on_the_results": {"notes": ["Every transition is moved down by 0.05 eV, which without the coupling would make the least direct gap 1.43 eV, as in HSE06. The coupling narrows r²SCAN's least direct gap by 0.56 eV, to 0.91 eV, which the shift makes 0.87 eV. It narrows r²SCAN's band gap by 0.59 eV, and the same change turns the 1.01 eV in HSE06 into 0.42 eV.", "Some polarisation reaches 1 per μm at 1.07 eV, and at 1.15 eV all of them do, a spread of 0.08 eV. By axis, it is first reached at 1.15 eV across c and 1.07 eV along c.", "Up to 8 eV, the mean ε₂, smoothed by 0.1 eV, has peaks of 16 at 2.4 eV and 13 at 3.1 eV.", "Light of 589 nm lies above the direct gap, so the index there is the real part of a complex one, which we haven't tested and which can change fast with the wavelength. The mean index doesn't rise from 656 nm to 486, where it is 4.19 and 3.13, so it has no Abbe number.", "Sunlight (AM1.5G) offers 66.8 mA/cm² above the band gap of 0.42 eV, of which a film 500 nm thick on a mirror, with no reflection at its front, absorbs 45.6 by direct transitions. With only the radiative loss of a perfect absorber with that gap, a film's efficiency would be 6.8%. With so indirect a gap a real film also absorbs with a phonon's help, as silicon does, and could be far more efficient.", "Without the coupling, by the same functional and shift, absorption would reach 1 per μm at 1.57 eV, which is 0.56 eV above its band gap of 1.01 eV; at 589 nm the absorption would be 7.8 per μm and the index 4.34; a film's efficiency would be 17.7%."]}, "run_times": {"this_property": ["r²SCAN single point (7 atoms, 64 k-points): 8 s on 4 vCPUs (Intel Xeon).", "HSE06 single point with band energies (7 atoms, 108 k-points, bands at 1 k-point): 11 s on 16 vCPUs (Intel Xeon).", "r²SCAN+SOC single point with band energies (7 atoms, 108 k-points, with a search for the band edges over many further k-points): 8 s on 16 vCPUs (Intel Xeon).", "r²SCAN+SOC single point with independent-particle optics (7 atoms, 196 k-points, 12,544-point k-mesh for the optics, 124 bands): 6.9 min on 16 vCPUs (Intel Xeon).", "r²SCAN single point with independent-particle optics (7 atoms, 196 k-points, 12,544-point k-mesh for the optics, 62 bands): 36 s on 16 vCPUs (Intel Xeon).", "r²SCAN single point with independent-particle optics (7 atoms, 242 k-points, 121-point k-mesh for the optics, 62 bands, k·p interpolation between the k-points): 28 s on 4 vCPUs (Intel Xeon).", "Together these used 2.1 vCPU-hours."]}}